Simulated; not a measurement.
{"formula": "RbAg3Br4", "space_group": "I-42m", "property": "electric field gradients and quadrupole couplings", "method": {"name": "r²SCAN+rVV10", "program": "dft", "known_error": "In our tests on 74 crystals, 83 quadrupole couplings of various elements lay typically 10% from the measured ones, and within 25% four times in five, though small ones can be far off."}, "notes": ["The gradients are for atoms at rest. Vzz is the tensor's principal value of largest size. A coupling is the size of eQVzz/h, for the isotope's tabulated quadrupole moment Q (Stone, IAEA, INDC(NDS)-0833, 2021). A site's number counts its element's sites in the structure's order.", "The remaining notes are on the crystal's structure and ground state.", "r²SCAN+rVV10 puts Cu's and Ag's filled d levels too high, so such a compound's gap is typically 1 to 2 eV too narrow, and can close."], "caution": "Some of these results are doubtful; see the notes after them.", "structure": {"cell": {"a": 7.493, "c": 8.131}, "sites": [["Rb", "2a", 0, 0, 0], ["Ag", "2b", 0, 0, 0.5], ["Ag", "4d", 0, 0.5, 0.25], ["Br", "8i", 0.2141, 0.2141, 0.3252]], "relaxed_in": "r²SCAN+rVV10", "starting_structure": "a calculated one from the Alexandria database"}, "values": {"sites": {"Rb": {"Vzz_1e21_V_per_m2": 0.09, "asymmetry": 0.0, "isotope": "87Rb", "quadrupole_coupling_size_MHz": 0.292, "highest_NQR_line_MHz": 0.146}, "Ag1": {"Vzz_1e21_V_per_m2": 2.3, "asymmetry": 0.0}, "Ag2": {"Vzz_1e21_V_per_m2": 12.1, "asymmetry": 0.0}, "Br": {"Vzz_1e21_V_per_m2": -17.1, "asymmetry": 0.86, "Vzz_axis": "at 89° to its shortest bond (to Ag)", "isotope": "79Br", "quadrupole_coupling_size_MHz": 128, "highest_NQR_line_MHz": 71.3}}}, "ground_state": {"method": "r²SCAN+rVV10", "program": "dft", "energy_above_hull_meV_per_atom": 51, "magnetic_order": "none"}, "notes_on_the_results": {"notes": ["By Löwdin's projections, Br's p orbital along the axis of Vzz holds 1.95 electrons, and the two across it 1.83 each on average. These counts move charge from anions to cations, so they compare only between sites with like neighbours, and to about 0.03 electron. In our tests an imbalance of under 0.2 electron followed the gradient poorly.", "Where the asymmetry is near 1, Vzz's sign and axis say little."]}, "run_times": {"this_property": ["r²SCAN+rVV10 single point with electric field gradients (8 atoms, 192 k-points): 30 s on 4 vCPUs (Intel Xeon).", "r²SCAN+rVV10 single point (8 atoms, 192 k-points): 32 s on 4 vCPUs (Intel Xeon).", "Together these used 4.1 vCPU-minutes."]}}